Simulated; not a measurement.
{"formula": "TlUSe3", "space_group": "C2/m", "property": "relaxed structure and formation energy", "method": {"name": "r²SCAN+rVV10", "program": "dft", "known_error": "On compounds of Pa to Cm in our tests, with or without rVV10, it missed over 50 measured formation enthalpies by 0.07 to 0.08 eV per atom and 147 volumes by 2.2% on average. Its competing phases and elements may have used any of our builds. Put on one zero, their energies agreed within 0.13 meV per atom in nine of ten, but about one magnetic run in fifty ended in another state."}, "notes": ["A learned potential took the relaxation's first steps, and DFT finished it. No distortion of lower symmetry was looked for, except any that an order of spins or orbitals brings, so the crystal may be unstable against one.", "The values with spin–orbit coupling rest on a further run, with no atom moved and the spins started along c. All the others leave it out. With Pa to Cm we haven't tested the coupling's effect on the formation energy against measurement, and it can differ much between functionals and between programs.", "The hull is built from a list of measured and predicted phases of these elements, in the same method. Most of those were relaxed by a learned potential and then loosely by DFT, which in a few left the potential's cell as it was.", "In our tests the cohesive energies of Th to Cm missed by up to 1 eV per atom.", "Without spin–orbit coupling, which lowers free atoms of Tl, Pb, Bi and Po, the cohesive energy is too high.", "A label such as Se1 counts that element's sites, in the structure's order.", "The formation energy is relative to hcp Tl, α-U and trigonal Se.", "Our list of phases has no other structure of this formula, so none was compared.", "A partly filled 5f shell has several states in r²SCAN, and a calculation can end in one that is up to 0.1 eV per atom above the lowest, with another gap and another ranking of the magnetic orders.", "The moments on uranium are the spins alone, without the orbital moment, which opposes the spin and is usually as large or larger. The real moments on uranium, and their order, may be quite different, or they may vanish.", "Uranium has no stable isotope, so this crystal is radioactive.", "Its gap is called direct or indirect in the zone of the magnetic cell, which is twice as large as the crystal's primitive cell and folds its bands. r²SCAN puts the filled 5f levels of uranium too high and the empty ones too low, so the real gap may be much wider than r²SCAN's.", "Its band edges weren't searched for again with spin–orbit coupling, so its gap with that may be too wide. Its two gaps alone don't show whether spin–orbit coupling has inverted the bands.", "With spin–orbit coupling a gap in r²SCAN+rVV10 is usually too narrow, unless the bands are inverted, so it needn't be nearer the real one than the gap without.", "r²SCAN+rVV10 can choose the wrong magnetic order, or give one to a crystal that really has none."], "structure": {"cell": {"a": 13.067, "b": 5.562, "c": 8.733, "beta": 102.12}, "sites": [["Tl", "4i", 0.1117, 0, 0.4134], ["U", "4i", 0.3684, 0, 0.0935], ["Se", "4i", 0.1553, 0, 0.9379], ["Se", "4i", 0.3385, 0, 0.3796], ["Se", "4i", 0.4205, 0, 0.8049]], "relaxed_in": "r²SCAN+rVV10", "before_relaxation": {"source": "a calculated one from the Alexandria database", "space_group": "C2/m", "cell": {"a": 13.614, "b": 5.528, "c": 8.826, "beta": 99.3}, "sites": [["Tl", "4i", 0.1179, 0, 0.4148], ["U", "4i", 0.3651, 0, 0.0846], ["Se", "4i", 0.1634, 0, 0.9407], ["Se", "4i", 0.3361, 0, 0.3721], ["Se", "4i", 0.4339, 0, 0.8087]]}}, "values": {"formation_energy_eV_per_atom": -0.983, "energy_above_hull_meV_per_atom": 121, "cohesive_energy_eV_per_atom": 4.28, "band_gap_eV": 0.26, "gap_is_direct": false, "least_direct_gap_eV": 0.43, "density_g_per_cm3": 7.27, "volume_Å3_per_atom": 31.03, "magnetic_order": "antiferromagnetic", "kind_of_order_is_decided_in_this_method": true, "net_moment_μB_per_formula_unit": 0.0, "formation_energy_with_spin_orbit_eV_per_atom": -0.974, "band_gap_with_spin_orbit_eV": 0.1, "dimensions_of_bonding": 3, "is_polar": false, "nearest_neighbours_Å": {"U–Se": 2.61, "Tl–Se": 3.04}, "neighbours": {"Tl": "5 Se (1 at 3.04, 2 at 3.31 and 2 at 3.35 Å) and 1 Tl at 3.56 Å", "U": "6 Se at 2.61 to 2.83 Å [USe₆ octahedron, angles 83 to 97°]", "Se1": "3 U (2 at 2.81 and 1 at 2.83 Å)", "Se2": "1 U at 2.61 Å and 3 Tl (1 at 3.04 and 2 at 3.31 Å)", "Se3": "2 U at 2.71 and 2.74 Å (97° apart) and 2 Tl at 3.35 Å"}, "lowest_mixture_of_other_formulas": [{"formula": "TlU2Se6", "space_group": "Immm", "share_of_atoms": 0.6, "formation_energy_eV_per_atom": -1.154, "structure_is_from": "the Materials Project"}, {"formula": "Tl2USe3", "space_group": "Fddd", "share_of_atoms": 0.4, "formation_energy_eV_per_atom": -1.031, "structure_is_from": "Alexandria"}], "energy_above_that_mixture_meV_per_atom": 121}, "notes_on_the_results": {"notes": ["Through its 5 Se, Tl shares edges with 4 Tl, and corners with 7 U. Through its 6 Se, U shares edges with 3 U, and corners with 7 Tl and 2 U (U–Se–U 165°)."]}, "run_times": {"relaxation_and_ground_state": ["The learned potential PET-OMat, first guess at the structure, which DFT may not use (10 atoms): 9 s on 4 vCPUs (Intel Xeon).", "r²SCAN+rVV10 single point, 2 runs (10 atoms): 17 s (108 k-points, light settings) and 31 s (30 k-points, spin-polarised) on 4 vCPUs (Intel Xeon).", "r²SCAN+rVV10 single point, 16 runs (spin-polarised): from 6 s (10 atoms, 120 k-points, light settings) to 50 s (20 atoms, 60 k-points, light settings) on 16 vCPUs, summing to 5.9 min.", "r²SCAN+rVV10 relaxation, 5 runs (spin-polarised): from 64 s (10 atoms, 360 k-points, 2 steps) to 8.2 min (20 atoms, 180 k-points, 4 steps) on 16 vCPUs, summing to 16 min.", "r²SCAN+rVV10 single point with band energies, 4 runs (20 atoms, spin-polarised): from 43 s (24 k-points, bands at 14 k-points) to 2.7 min (180 k-points, bands at 73 k-points) on 16 vCPUs (Intel Xeon), summing to 6.7 min.", "r²SCAN+rVV10+SOC single point with band energies (20 atoms, 24 k-points, bands at 14 k-points): 2.2 min on 16 vCPUs (Intel Xeon).", "Together these used 8.2 vCPU-hours."]}}